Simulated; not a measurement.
{"formula": "C7H5BrO2", "space_group": "C2/c", "property": "orbital make-up of the electronic states", "method": {"name": "r²SCAN+rVV10, with Löwdin's projections of the states", "program": "our DFT code", "known_error": "In our tests on 61 crystals, our DFT code and VASP agreed within 0.05 eV on a centre and 1 point on a share nine times in ten, but another choice of orbitals often changes a share by 10 to 60% of itself, and typically moves a centre by 0.1 eV, or by 0.3 for an early metal's d and 0.7 for a metal's p."}, "notes": ["Our DFT code projects the states on free atoms' orbitals, made orthogonal by Löwdin's method, and our own script averages over energy, so counts and shares are approximate.", "A shell's centre is the mean energy of the middle 80% of its filled states, over all its element's atoms, and its marks are the means around their 10% and 90% points. Its count includes its share of the bonds, so a formally empty shell has one too.", "Energies are from the valence-band top, and states are counted down to −12 eV. A shell may have gaps between its marks, so its centre is a mean and needn't be a level. Weight in a distant band can pull a mark far out, and the centre too.", "The shares of the highest filled and the lowest empty state are means over any states that are degenerate with them. Those within 0.3 eV can differ, since a flatter band nearby can outweigh that state.", "The rest of the states lies in shells that aren't named, such as most elements' outer s, or in no orbital, as between the atoms.", "These states are calculated without spin–orbit coupling, which would split Br 4p.", "The remaining notes are on the crystal's structure and ground state.", "In a crystal of molecules, the gap in r²SCAN+rVV10 was typically 35 to 45% narrower than by G₀W₀ in our tests."], "caution": "Some of these results are doubtful; see the notes after them.", "values": {"filled_shells": {"C 2p": {"electrons_per_atom": 2.7, "centre_eV": -4.69, "lower_mark_eV": -9.4, "upper_mark_eV": -0.8}, "H 1s": {"electrons_per_atom": 0.6, "centre_eV": -5.85, "lower_mark_eV": -10.2, "upper_mark_eV": -3.0}, "O 2p": {"electrons_per_atom": 4.7, "centre_eV": -4.24, "lower_mark_eV": -8.8, "upper_mark_eV": -1.3}, "Br 4p": {"electrons_per_atom": 5.0, "centre_eV": -2.06, "lower_mark_eV": -5.3, "upper_mark_eV": -0.4}}, "shares_within_0.3_eV_of_the_valence_band_top_percent": {"C 2p": 61, "Br 4p": 37, "O 2p": 2, "the rest": 1}, "shares_within_0.3_eV_of_the_conduction_band_bottom_percent": {"C 2p": 76, "O 2p": 17, "Br 4p": 2, "the rest": 5}, "shares_of_the_highest_filled_state_percent": {"C 2p": 60, "Br 4p": 37, "O 2p": 3}, "shares_of_the_lowest_empty_state_percent": {"C 2p": 75, "O 2p": 17, "Br 4p": 3, "the rest": 5}}, "structure": {"cell": {"a": 14.667, "b": 3.89, "c": 22.559, "beta": 96.64}, "sites": [["C", "8f", 0.1035, 0.1035, 0.0561], ["C", "8f", 0.1453, 0.289, 0.8918], ["C", "8f", 0.1464, 0.1137, 0.8383], ["C", "8f", 0.1876, 0.1952, 0.0956], ["C", "8f", 0.1886, 0.3678, 0.1503], ["C", "8f", 0.2275, 0.3833, 0.9241], ["C", "8f", 0.2292, 0.0381, 0.817], ["H", "8f", 0.059, 0.1571, 0.4867], ["H", "8f", 0.0807, 0.3533, 0.9079], ["H", "8f", 0.0829, 0.0324, 0.8127], ["H", "8f", 0.2273, 0.4804, 0.4658], ["H", "8f", 0.23, 0.0971, 0.2752], ["O", "8f", 0.0276, 0.2312, 0.06], ["O", "8f", 0.1176, 0.1209, 0.5144], ["Br", "8f", 0.0806, 0.4806, 0.1853]], "relaxed_in": "r²SCAN+rVV10", "starting_structure": "a measured one from the Crystallography Open Database"}, "ground_state": {"method": "r²SCAN+rVV10", "program": "our DFT code", "energy_above_hull_meV_per_atom": 227, "magnetic_order": "none"}, "notes_on_the_results": {"notes": ["What a shell has below the lowest energy that is counted, as in the 2s bands of N, O and F, is left out, so its count can be short. That limit may run through a band here, so the marks and centres of H 1s may depend on it."]}, "run_times": {"this_property": ["Our DFT code, r²SCAN+rVV10 single point with density of states (60 atoms, 147 k-points, 675-point k-mesh for the density of states): 4.8 min on 16 vCPUs (Intel Xeon)."]}}